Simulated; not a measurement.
{"formula": "Au3InSn", "space_group": "P2_1/m", "property": "Mössbauer parameters", "of": {"nucleus": "119Sn"}, "method": {"name": "r²SCAN", "program": "dft", "known_error": "In our tests its isomer shifts missed 27 measured ones by 0.12 mm/s on average, and its splittings were typically a quarter off, and too large for tin(II)."}, "notes": ["The parameters are for atoms at rest. Velocities are for the γ ray of 23.87 keV. The splitting has the sign of eQVzz, for the excited level's tabulated quadrupole moment Q of −132 mb (Stone, IAEA, INDC(NDS)-0833, 2021).", "The isomer shift is against CaSnO₃ or SnO₂, from the density at the nucleus by a straight line that is fitted to the measured shifts of 27 sites. How well it ranks similar crystals hasn't been tested.", "Spin–orbit coupling is left out, which can move the gradients at and beside Au, In and Sn. In our tests it moved some heavy elements' by next to nothing, and Bi's in Bi₂Se₃ by over half.", "Where the asymmetry is near 1, the signs and Vzz's axis say little."], "values": {"sites": {"Sn": {"isomer_shift_mm_per_s": 2.59, "quadrupole_splitting_mm_per_s": 1.16, "Vzz_1e21_V_per_m2": 12.2, "asymmetry": 0.98}}}, "structure": {"cell": {"a": 5.488, "b": 7.106, "c": 5.687, "beta": 105.86}, "sites": [["Au", "2e", 0.0222, 0.25, 0.2917], ["Au", "4f", 0.3066, 0.5508, 0.122], ["In", "2e", 0.5706, 0.25, 0.4144], ["Sn", "2e", 0.1648, 0.25, 0.7909]], "relaxed_in": "r²SCAN", "starting_structure": "a calculated one from the Alexandria database"}, "ground_state": {"method": "r²SCAN", "program": "dft", "energy_above_hull_meV_per_atom": 65, "magnetic_order": "none"}, "notes_on_the_results": {"notes": ["At Sn the asymmetry is so near 1 that the quadrupole splitting and Vzz have no sign.", "By Löwdin's projections, Sn's valence shell holds 1.69 s and 2.56 p electrons, of which the p orbital along the axis of Vzz holds 0.91 electrons, and the two across it 0.83 each on average. These counts move charge from anions to cations, so they compare only between sites with like neighbours, and to about 0.03 electron. In our tests an imbalance of under 0.2 electron followed the gradient poorly. In a few test crystals an s electron was worth about +3.6 mm/s of shift, and a p electron −0.4.", "The remaining notes are on the crystal's structure and ground state.", "Another structure of this formula, one from Alexandria in space group Pmmn, lies 37 meV per atom below the crystal."]}, "run_times": {"this_property": ["r²SCAN single point with electric field gradients, 2 runs (10 atoms): 31 s (882 k-points) and 58 s (1,872 k-points) on 16 vCPUs (Intel Xeon).", "r²SCAN single point (10 atoms, 432 k-points): 23 s on 16 vCPUs (Intel Xeon).", "Together these used 30 vCPU-minutes."]}}